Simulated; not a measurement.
{"formula": "SrMnHf2N4", "space_group": "Cmcm", "property": "altermagnetism and spin splitting", "method": {"name": "r²SCAN", "program": "dft", "known_error": "Its classing of a given order agreed with a second analysis for all 137 antiferromagnets in our tests, so it is as sure as the calculated order and structure."}, "notes": ["The values leave out spin–orbit coupling.", "The remaining notes are on the crystal's structure and ground state.", "r²SCAN can give a metal moments that are too large, or that the real one lacks, and can choose the wrong order."], "caution": "The crystal's structure or ground state is in some doubt; see the notes after the results.", "values": {"is_altermagnet": false, "largest_spin_moment_within_a_sphere_μB": 3.1}, "structure": {"cell": {"a": 3.28, "b": 11.161, "c": 11.417}, "sites": [["Sr", "4c", 0, 0.1007, 0.25], ["Mn", "4c", 0, 0.832, 0.25], ["Hf", "8f", 0, 0.3663, 0.0481], ["N", "4a", 0, 0, 0], ["N", "4c", 0, 0.4262, 0.25], ["N", "8f", 0, 0.259, 0.603]], "relaxed_in": "r²SCAN", "starting_structure": "a calculated one from the Alexandria database"}, "ground_state": {"method": "r²SCAN", "program": "dft", "energy_above_hull_meV_per_atom": 24, "magnetic_order": "antiferromagnetic"}, "notes_on_the_results": {"notes": ["In the calculated order, spins are opposed in all of the Mn–Mn pairs at 3.28 Å. The real crystal's pattern can be another.", "It isn't an altermagnet, since a translation takes one spin's atoms to the other's, which makes the two spins' bands the same at every k-point. None of the orders that were searched is one.", "The remaining notes are on the crystal's structure and ground state.", "The ground state's bands, in r²SCAN, touch or overlap only slightly, and that functional can close a real gap."]}}